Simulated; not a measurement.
{"formula": "ZnO", "space_group": "Pnma", "property": "orbital make-up of the electronic states", "method": {"name": "r²SCAN, with Löwdin's projections of the states", "program": "our DFT code", "known_error": "In our tests on 61 crystals, our DFT code and VASP agreed within 0.05 eV on a centre and 1 point on a share nine times in ten, but another choice of orbitals often changes a share by 10 to 60% of itself, and typically moves a centre by 0.1 eV, or by 0.3 for an early metal's d and 0.7 for a metal's p."}, "notes": ["Our DFT code projects the states on free atoms' orbitals, made orthogonal by Löwdin's method, and our own script averages over energy, so counts and shares are approximate.", "A shell's centre is the mean energy of the middle 80% of its filled states, over all its element's atoms, and its marks are the means around their 10% and 90% points. Its count includes its share of the bonds, so a formally empty shell has one too.", "What a shell has below the lowest energy that is counted, as in the 2s bands of N, O and F, is left out, so its count can be short.", "In our tests against measurement (in arXiv:1505.05245 and arXiv:2007.11150), r²SCAN put the d states of Zn and Cd 1.6 to 3.2 eV too high.", "Energies are from the valence-band top, and states are counted down to −12 eV, or −17 for Zn 3d. A shell may have gaps between its marks, so its centre is a mean and needn't be a level. Weight in a distant band can pull a mark far out, and the centre too.", "The shares of the highest filled and the lowest empty state are means over any states that are degenerate with them. Those within 0.3 eV can differ, since a flatter band nearby can outweigh that state.", "The remaining notes are on the crystal's structure and ground state.", "The gap of an oxide of Zn, Cd, In or tetravalent Sn in r²SCAN is often half the real one."], "caution": "Some of these results are doubtful; see the notes after them.", "structure": {"cell": {"a": 11.366, "b": 3.294, "c": 5.156}, "sites": [["Zn", "4c", 0.0451, 0.25, 0.206], ["Zn", "4c", 0.2088, 0.25, 0.6845], ["O", "4c", 0.0443, 0.25, 0.7865], ["O", "4c", 0.2103, 0.25, 0.299]], "relaxed_in": "r²SCAN", "starting_structure": "a calculated one from the Alexandria database"}, "values": {"filled_shells": {"Zn 3d": {"electrons_per_atom": 9.9, "centre_eV": -4.66, "lower_mark_eV": -5.9, "upper_mark_eV": -2.4}, "O 2p": {"electrons_per_atom": 5.4, "centre_eV": -3.07, "lower_mark_eV": -6.0, "upper_mark_eV": -0.7}}, "shares_within_0.3_eV_of_the_valence_band_top_percent": {"O 2p": 73, "Zn 3d": 26, "the rest": 2}, "shares_within_0.3_eV_of_the_conduction_band_bottom_percent": {"O 2p": 8, "Zn 3d": 1, "the rest": 91}, "shares_of_the_highest_filled_state_percent": {"O 2p": 73, "Zn 3d": 26, "the rest": 1}, "shares_of_the_lowest_empty_state_percent": {"Zn 3d": 1, "the rest": 99}}, "ground_state": {"method": "r²SCAN", "program": "our DFT code", "energy_above_hull_meV_per_atom": 48, "magnetic_order": "none"}, "notes_on_the_results": {"notes": ["The rest of the states lies in shells that aren't named, such as most elements' outer s, or in no orbital, as between the atoms. At the conduction-band bottom it is so large that the named shells are a poor description. Most metals' empty p shells aren't projected on, so their neighbours' counts and shares take in part of that weight.", "The remaining notes are on the crystal's structure and ground state.", "The crystal lies 48 meV per atom above another structure of this formula, a measured one (COD 2300450) in space group P6_3mc."]}, "run_times": {"this_property": ["Our DFT code, r²SCAN single point with density of states (16 atoms, 120 k-points, 935-point k-mesh for the density of states): 12 s on 16 vCPUs (AMD EPYC)."]}}